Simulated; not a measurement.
{"formula": "Ni7SnAs2", "space_group": "I4/mmm", "property": "electric field gradients and quadrupole couplings", "method": {"name": "r²SCAN", "program": "our DFT code", "known_error": "In our tests on 74 crystals, none a known magnet or with a U, 83 quadrupole couplings lay typically 10% from the measured ones, but small ones can be far off, and in four salts with nearly degenerate d orbitals Fe's Mössbauer splittings were mostly 1.6 to 3 times too large."}, "notes": ["The gradients are for atoms at rest. Vzz is the tensor's principal value of largest size. A coupling is the size of eQVzz/h, for the isotope's tabulated quadrupole moment Q (Stone, IAEA, INDC(NDS)-0833, 2021). A site's number counts its element's sites in the structure's order.", "Spin–orbit coupling is left out, which can move the gradients at and beside Sn. In our tests it moved some heavy elements' by next to nothing, and Bi's in Bi₂Se₃ by over half.", "The gradients are those of the magnetic state, whose order, uneven filling of the orbitals or slight distortion can give a site a gradient or an asymmetry that the structure's symmetry forbids. Where it makes a site's atoms differ, the largest is given. An NQR line leaves out the hyperfine field of that order, which would split it."], "caution": "Some of these results are doubtful; see the notes after them.", "values": {"sites": {"Ni1": {"Vzz_1e21_V_per_m2": -1.7, "asymmetry": 0.0, "isotope": "61Ni", "quadrupole_coupling_size_MHz": 6.66, "highest_NQR_line_MHz": 3.33}, "Ni2": {"Vzz_1e21_V_per_m2": 0.42, "asymmetry": 0.0, "isotope": "61Ni", "quadrupole_coupling_size_MHz": 1.64, "highest_NQR_line_MHz": 0.82}, "Ni3": {"Vzz_1e21_V_per_m2": -0.73, "asymmetry": 0.3, "isotope": "61Ni", "quadrupole_coupling_size_MHz": 2.86, "highest_NQR_line_MHz": 1.45}, "Sn": {"Vzz_1e21_V_per_m2": -3.16, "asymmetry": 0.0}, "As": {"Vzz_1e21_V_per_m2": 2.31, "asymmetry": 0.0, "Vzz_axis": "along c", "isotope": "75As", "quadrupole_coupling_size_MHz": 17.4, "highest_NQR_line_MHz": 8.69}}}, "structure": {"cell": {"a": 3.764, "c": 18.278}, "sites": [["Ni", "2a", 0, 0, 0], ["Ni", "4d", 0, 0.5, 0.25], ["Ni", "8g", 0, 0.5, 0.0992], ["Sn", "2b", 0, 0, 0.5], ["As", "4e", 0, 0, 0.1729]], "relaxed_in": "r²SCAN", "starting_structure": "a calculated one from the Alexandria database"}, "ground_state": {"method": "r²SCAN", "program": "our DFT code", "energy_above_hull_meV_per_atom": 14, "magnetic_order": "antiferromagnetic", "kind_of_order_is_decided_in_this_method": false}, "notes_on_the_results": {"notes": ["By Löwdin's projections, As's p orbital along the axis of Vzz holds 1.31 electrons, and the two across it 1.33 each on average. These counts move charge from anions to cations, so they compare only between sites with like neighbours, and to about 0.03 electron. In our tests an imbalance of under 0.2 electron followed the gradient poorly.", "The gradient at Ni1, Ni2 and Ni3 is less sure than the known error says. In our repeats of gradients over 0.3 × 10²¹ V/m² that passed our other checks, our DFT code's and VASP's sizes differed by over a quarter at 17 of 48 sites of Ni and 12 of 44 of Ir, against 4% of all others.", "At Ni1, Ni2, Ni3 and Sn, a coarser mesh of k-points may change the gradient by up to a quarter, or by 0.04 × 10²¹ V/m² where it is small.", "The remaining notes are on the crystal's structure and ground state.", "The magnetic order is undecided, since the lowest states are too close to rank with confidence. DFT often gives a metal weak moments that the real one lacks, so this one's may not be real."]}, "run_times": {"this_property": ["Our DFT code, r²SCAN single point with electric field gradients, 2 runs (20 atoms, spin-polarised): 2.2 min (507 k-points) and 2.9 min (864 k-points) on 16 vCPUs (AMD EPYC).", "Our DFT code, r²SCAN single point (20 atoms, 392 k-points, spin-polarised): 1.7 min on 16 vCPUs (AMD EPYC).", "Together these used 1.8 vCPU-hours."]}}